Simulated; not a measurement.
{"formula": "SrPtAl2", "space_group": "Cmcm", "property": "Bader charges", "method": {"name": "r²SCAN, with Bader's analysis of the density", "program": "our DFT code", "known_error": "In our tests on over 100 crystals, our DFT code's and VASP's mean charges of an element differed by 0.01 e in the median, and by about 0.3 e at most, in perchlorates, where our DFT code's match a calculation with all the electrons."}, "notes": ["A Bader charge is not an oxidation state: in a salt it's usually smaller, and in an alloy it also counts how the atoms share the space.", "Our own script averages the atoms' charges, and gives any maximum of the density on a bond between two like atoms of a non-metal or metalloid to those atoms.", "Electrons between the atoms, as in an electride, count as an atom's unless the density has a maximum there.", "The values leave out spin–orbit coupling."], "values": {"mean_charges_e": {"Sr": 1.35, "Pt": -3.84, "Al": 1.25}, "mean_basin_volumes_Å3": {"Sr": 20.3, "Pt": 39.5, "Al": 14.8}}, "structure": {"cell": {"a": 4.23, "b": 11.502, "c": 7.345}, "sites": [["Sr", "4c", 0, 0.0483, 0.25], ["Pt", "4c", 0, 0.7791, 0.25], ["Al", "8f", 0, 0.3193, 0.0609]], "relaxed_in": "r²SCAN", "starting_structure": "a calculated one from the Open Quantum Materials Database"}, "ground_state": {"method": "r²SCAN", "program": "our DFT code", "energy_above_hull_meV_per_atom": 0, "magnetic_order": "none"}, "run_times": {"this_property": ["Our DFT code, r²SCAN single point with Bader charges (8 atoms, 540 k-points): 27 s on 4 vCPUs (AMD EPYC)."]}}